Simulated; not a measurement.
{"reaction": "Ga(allyl) → Ga + allyl", "what": "Loss of allyl from (allyl)gallium as a radical, in the gas", "ligands": {"allyl": "allyl"}, "about": "Each species is calculated as one uncharged molecule in vacuum, in its lowest form found, whatever its form in a real solid, liquid or vapour. Molecules are chosen to fill series, and some have never been made.", "series": ["Loss of allyl from M(allyl) as a radical, in the gas", "Loss of X from GaX as a radical, in the gas"], "method": {"program": "The DFT code, in Gaussian basis sets, with all electrons and scalar relativity (X2C).", "structures": "Shapes, conformers and spins were searched with the learned potential OrbMol-v2. The lowest few of each spin were then relaxed in PBE0-D3(BJ), which also gave the harmonic vibrations. That used x2c-TZVPPall on C and H, and the energies' basis on other atoms.", "energies": "Single points on those structures, each with a search for lower electronic states, in x2c-TZVPPall (quadruple zeta from K on) with added diffuse functions, and with no counterpoise correction. Open shells are unrestricted, and so is a singlet where that lowers it. Each species has the spin that is lowest in ωB97M-V, which is the main method. ωB97M(2) is a double hybrid.", "CCSD(T)": "On restricted Hartree–Fock orbitals, in x2c-TZVPPall, plus MP2's change on going to x2c-QZVPPall with added diffuse functions. Hf to Hg instead have cc-pwCVTZ-PP and cc-pwCVQZ-PP, with core potentials. The valence is correlated, with any shells just under it, and the rest is frozen. It isn't extrapolated to a complete basis. Where CCSD(T)'s reference wasn't Hartree–Fock's lowest determinant, both runs of MP2 kept that reference, by maximum overlap. ", "thermal_terms": "An ideal gas at 1 bar, of rigid rotors with PBE0-D3(BJ)'s unscaled harmonic vibrations. The entropy of modes under about 100 cm⁻¹ is damped by Grimme's formula. Only one conformer counts, so entropies and free energies of floppy molecules are rough. All the methods share these terms, and the spin–orbit shift.", "charges_and_bond_orders": "Intrinsic charges and spin populations come from the DFT code's own form of intrinsic atomic orbitals, and bond orders are Wiberg–Mayer indices in similar orbitals.", "spin_orbit_coupling": "Only degenerate radicals' first-order lowering is counted, from their PBE0 orbitals, or for a free atom from the DFT code's built-in PBE atom."}, "check_against_measurements": "This reaction counts as unchecked, as the check had too few cases like it. On 36 measured main-group bond enthalpies (nearly all to H, halogens or alkyls, and none of them to Ga or In), ωB97M-V is off by a mean of 10 kJ/mol (3.1%), and passes the marks that were set beforehand.", "check_of_the_search": "Of 139 random reactions that were searched again, with 2.5 times the effort and other random starts, 0 of 263 species and 2 of 32 saddles came out over 4 kJ/mol lower. The largest fall in a barrier was 41 kJ/mol (13%). The reaction enthalpies moved by a mean of 0.1 kJ/mol (0.04%). That leaves out 1 whose repeat hadn't ended.", "doubts": ["Some of these results are doubtful; see the notes after them."], "products_less_reactants": {"enthalpy_at_298_K_kJ_per_mol": {"ωB97M-V": 219.1, "PBE0-D3(BJ)": 218.0, "r²SCAN-D4": 214.6, "ωB97M(2)": 227.0, "CCSD(T)": 220.7}, "agreement": "The 5 values agree on its sign. They span 12 kJ/mol, or 6% of ωB97M-V's.", "its_parts_kJ_per_mol": {"ωB97M-V electronic energy": 229.0, "spin–orbit shift": -7.1, "PBE0-D3(BJ) zero-point energy": -5.8, "heating to 298 K": 3.0}, "PBE0-D3(BJ)_entropy_at_298_K_J_per_mol_K": 119, "ωB97M-V_Gibbs_energy_at_1_bar_kJ_per_mol": {"298 K": 184, "500 K": 159, "700 K": 134}, "D3(BJ)_dispersion's_part_of_PBE0's_value_kJ_per_mol": 5.8}, "the_broken_bond_in_PBE0-D3(BJ)": {"ligand": "allyl", "binds": "by 3 of its 3 possible donor atoms", "distances_Å": {"Ga–C": [2.324, 2.325, 2.351]}, "sum_of_those_bonds'_orders": 1.24, "ligand's_intrinsic_charge_e": -0.3, "ligand's_Bader_charge_e": -0.51, "electronic_energy_to_part_the_unrelaxed_fragments_kJ_per_mol": 254, "their_relaxation_afterwards_kJ_per_mol": {"the rest": 0, "the ligand": -27}}, "ceilings_on_the_rate": {"method": "A rough ceiling, as no path was searched: the equilibrium constant, times the rate at which the two products would rejoin if every collision of hard spheres 5 Å across did so, and at most kT/h. A barrier to rejoining, a change of spin or the need to line up makes the real rate lower, perhaps by powers of ten. It's the forward rate alone, in the high-pressure limit, so a small molecule at a reactor's pressure can be far slower, and a surface far faster. The rates aren't checked against measurements, and an error of 10 kJ/mol changes one 8-fold at 300 °C. The methods share their entropies, whose error can be tenfold too, and isn't in the spread.", "200 °C": {"log10_of_the_rate_per_s": {"ωB97M-V": -8.0, "PBE0-D3(BJ)": -7.9, "r²SCAN-D4": -7.5, "ωB97M(2)": -8.9, "CCSD(T)": -8.2}, "spread_across_methods_in_powers_of_ten": 1.4, "in_ωB97M-V": {"set_by": "the products' parting", "ΔH_kJ_per_mol": 220, "log10_of_the_prefactor_of_exp(−ΔH/RT)_per_s": 16.3}}, "300 °C": {"log10_of_the_rate_per_s": {"ωB97M-V": -3.8, "PBE0-D3(BJ)": -3.7, "r²SCAN-D4": -3.4, "ωB97M(2)": -4.5, "CCSD(T)": -4.0}, "spread_across_methods_in_powers_of_ten": 1.1, "in_ωB97M-V": {"set_by": "the products' parting", "ΔH_kJ_per_mol": 221, "log10_of_the_prefactor_of_exp(−ΔH/RT)_per_s": 16.3}}, "400 °C": {"log10_of_the_rate_per_s": {"ωB97M-V": -0.8, "PBE0-D3(BJ)": -0.8, "r²SCAN-D4": -0.5, "ωB97M(2)": -1.5, "CCSD(T)": -1.0}, "spread_across_methods_in_powers_of_ten": 1.0, "in_ωB97M-V": {"set_by": "the products' parting", "ΔH_kJ_per_mol": 221, "log10_of_the_prefactor_of_exp(−ΔH/RT)_per_s": 16.3}}}, "species": [{"species": "Ga(allyl)", "name": "(allyl)gallium", "formula": "C3H5Ga", "spin": "singlet", "spins_tried": ["singlet", "triplet"], "starts_relaxed": {"by the learned potential": 30, "by DFT, until clearly higher": 3}, "in_PBE0-D3(BJ)": {"bonds_to_the_centre": [{"ligand": "allyl", "count": 1, "binds": "by 3 of its 3 possible donor atoms", "distances_Å": {"Ga–C": [2.324, 2.325, 2.351]}, "sum_of_those_bonds'_orders": 1.24, "ligand's_intrinsic_charge_e": -0.3}], "centre's_charge_e": {"intrinsic": 0.3, "Bader": 0.51}, "dipole_moment_D": 0.3, "highest_filled_level_eV": -6.05, "orbital_gap_eV": 4.65, "zero_point_energy_kJ_per_mol": 179.6, "entropy_at_298_K_J_per_mol_K": 307, "strongest_harmonic_infrared_bands_[cm⁻¹,km/mol]": [[283, 29], [755, 32], [844, 84], [1028, 29], [1562, 42]], "atoms_Å": "Ga 0.000 0.000 0.000; C -0.261 2.072 1.023; C 0.555 1.317 1.867; C 1.700 0.634 1.452; H -1.196 2.476 1.385; H 0.173 2.591 0.172; H 0.110 0.988 2.805; H 2.221 -0.025 2.133; H 2.302 1.032 0.637"}}, {"species": "Ga", "name": "gallium atom", "formula": "Ga", "spin": "doublet", "⟨S²⟩_in_ωB97M-V": 0.753, "spins_tried": ["doublet", "quartet"], "in_PBE0-D3(BJ)": {"centre's_intrinsic_spin_population": 1.0, "dipole_moment_D": 0.0, "highest_filled_level_eV": -3.76, "orbital_gap_eV": 1.87, "zero_point_energy_kJ_per_mol": 0.0, "entropy_at_298_K_J_per_mol_K": 169, "atoms_Å": "Ga 0.000 0.000 0.000"}}, {"species": "allyl", "name": "allyl radical", "formula": "C3H5", "smiles": "[CH2]C=C", "spin": "doublet", "⟨S²⟩_in_ωB97M-V": 0.783}], "notes_on_the_results": {"doubts": ["The DFT code warned of allyl in CCSD(T) (reference not lowest), so that method's value is less sure."]}, "run_times": ["search over shapes, conformers and spins, with the learned potential OrbMol-v2, 2 runs (8 to 9 atoms): 17 to 24 s each on 4 vCPUs (AMD EPYC, Intel Xeon).", "PBE0-D3(BJ) relaxations and vibrations, in the DFT code, 3 runs (1 to 9 atoms): 8 to 140 s each on 4 vCPUs (AMD EPYC).", "single points in four functionals, with PBE0's charges and bond orders, in the DFT code, 3 runs (1 to 9 atoms): 12 to 125 s each on 4 vCPUs (AMD EPYC).", "CCSD(T) in a triple-zeta basis, and MP2 in a quadruple-zeta one, in the DFT code, 3 runs (8 to 9 atoms): 27 to 34 s each on 8 vCPUs (AMD EPYC).", "CCSD(T) in a triple-zeta basis, and MP2 in a quadruple-zeta one, in the DFT code (1 atoms): 7 s on 4 vCPUs (AMD EPYC).", "PBE0-D3(BJ) single points of the two unrelaxed fragments, in the DFT code (1 atoms): 13 s on 4 vCPUs (AMD EPYC)."]}